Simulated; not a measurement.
{"formula": "BaCa2LaTe4", "space_group": "P2/m", "property": "relaxed structure and formation energy", "method": {"name": "r²SCAN+rVV10", "program": "dft"}, "notes": ["A learned potential took the relaxation's first steps, and DFT finished it. No distortion of lower symmetry was looked for, except any that an order of spins or orbitals brings, so the crystal may be unstable against one.", "The values with spin–orbit coupling rest on a further run, with no atom moved. All the others leave it out.", "The hull is built from a list of measured and predicted phases of these elements, in the same method. Most of those were relaxed by a learned potential and then loosely by DFT, which in a few left the potential's cell as it was.", "The states at the Fermi level are averaged over about 0.1 eV.", "A label such as Ca1 counts that element's sites, in the structure's order.", "The formation energy is relative to bcc Ba, fcc Ca, double hcp La and trigonal Te.", "Our list of phases has no other structure of this formula, so none was compared."], "values": {"formation_energy_eV_per_atom": -1.899, "energy_above_hull_meV_per_atom": 53, "cohesive_energy_eV_per_atom": 4.51, "band_gap_eV": 0.0, "states_at_fermi_level_per_eV_per_atom": 0.32, "unenhanced_sommerfeld_coefficient_mJ_per_K2_per_mol_of_atoms": 0.75, "density_g_per_cm3": 5.18, "volume_Å3_per_atom": 34.75, "magnetic_order": "none", "formation_energy_with_spin_orbit_eV_per_atom": -1.892, "band_gap_with_spin_orbit_eV": 0.0, "states_at_fermi_level_with_spin_orbit_per_eV_per_atom": 0.32, "dimensions_of_bonding": 3, "is_polar": false, "nearest_neighbours_Å": {"Ca–Te": 3.14, "La–Te": 3.29, "Ba–Te": 3.38}, "neighbours": {"Ba": "6 Te (2 at 3.38 and 4 at 3.39 Å) [BaTe₆ octahedron, angles 85 to 95°]", "Ca1": "6 Te (4 at 3.24 and 2 at 3.25 Å) [CaTe₆ octahedron, angles 86 to 94°]", "Ca2": "6 Te (4 at 3.14 and 2 at 3.15 Å) [CaTe₆ octahedron, angles 86 to 94°]", "La": "6 Te at 3.29 Å [LaTe₆ octahedron, angles 86 to 94°]", "Te1": "3 Ca (1 at 3.15 and 2 at 3.24 Å), 2 La at 3.29 Å and 1 Ba at 3.38 Å", "Te2": "3 Ca (2 at 3.14 and 1 at 3.25 Å), 1 La at 3.29 Å and 2 Ba at 3.39 Å"}, "lowest_mixture_of_other_formulas": [{"formula": "CaTe", "space_group": "Fm-3m", "share_of_atoms": 0.5, "formation_energy_eV_per_atom": -1.927, "structure_is_from": "the Materials Project"}, {"formula": "BaTe", "space_group": "Fm-3m", "share_of_atoms": 0.25, "formation_energy_eV_per_atom": -2.114, "structure_is_from": "the Materials Project"}, {"formula": "LaTe", "space_group": "Fm-3m", "share_of_atoms": 0.25, "formation_energy_eV_per_atom": -1.842, "structure_is_from": "the Materials Project"}], "energy_above_that_mixture_meV_per_atom": 53}, "structure": {"cell": {"a": 7.983, "b": 4.591, "c": 8.03, "beta": 109.2}, "sites": [["Ba", "1a", 0, 0, 0], ["Ca", "1e", 0.5, 0.5, 0], ["Ca", "1g", 0.5, 0, 0.5], ["La", "1f", 0, 0.5, 0.5], ["Te", "2m", 0.2634, 0, 0.7455], ["Te", "2n", 0.2698, 0.5, 0.2669]], "relaxed_in": "r²SCAN+rVV10", "before_relaxation": {"source": "a calculated one from the Alexandria database", "space_group": "P2/m", "cell": {"a": 8.031, "b": 4.63, "c": 8.094, "beta": 109.27}, "sites": [["Ba", "1a", 0, 0, 0], ["Ca", "1e", 0.5, 0.5, 0], ["Ca", "1g", 0.5, 0, 0.5], ["La", "1f", 0, 0.5, 0.5], ["Te", "2m", 0.2624, 0, 0.7441], ["Te", "2n", 0.2695, 0.5, 0.2681]]}}, "notes_on_the_results": {"notes": ["Through its 6 Te, Ba shares edges with 2 Ba, 6 Ca and 4 La, and corners with 6 Ca. Through its 6 Te, Ca1 shares edges with 4 Ba, 6 Ca and 2 La, and corners with 6 La. Through its 6 Te, Ca2 shares edges with 2 Ba, 6 Ca and 4 La, and corners with 6 Ba. Through its 6 Te, La shares edges with 4 Ba, 6 Ca and 2 La, and corners with 6 Ca.", "No lower state came from starting with parallel or opposed spins. The first, coarse run had moments, which died in the relaxation."], "on_the_method": {"known_error": "On compounds with a large volume per atom in our tests, it missed measured formation enthalpies by 0.06 eV per atom and volumes by 1.7% on average. Its competing phases and elements may have used any of our builds. Put on one zero, their energies agreed within 0.13 meV per atom in nine of ten, but about one magnetic run in fifty ended in another state."}}, "run_times": {"relaxation_and_ground_state": ["The learned potential PET-MAD, first guess at the structure, which DFT may not use (8 atoms): 16 s on 4 vCPUs (AMD EPYC).", "r²SCAN+rVV10 single point, 6 runs (8 atoms): from 13 s (32 k-points, spin-polarised) to 15 s (140 k-points, light settings) on 4 vCPUs (AMD EPYC), summing to 84 s.", "r²SCAN+rVV10 single point, 8 runs: from 8 s (8 atoms, 120 k-points, spin-polarised, light settings) to 16 s (16 atoms, 60 k-points, spin-polarised, light settings) on 16 vCPUs (AMD EPYC), summing to 1.7 min.", "r²SCAN+rVV10 relaxation, 2 runs (8 atoms, 128 k-points, spin-polarised, 5 steps): 22 to 28 s each on 16 vCPUs (AMD EPYC).", "r²SCAN+rVV10 single point with band energies (8 atoms, 168 k-points, bands at 236 k-points): 13 s on 16 vCPUs (AMD EPYC).", "r²SCAN+rVV10 single point with density of states (8 atoms, 80 k-points, 640-point k-mesh for the density of states): 13 s on 16 vCPUs (AMD EPYC).", "r²SCAN+rVV10+SOC single point with density of states (8 atoms, 80 k-points, 640-point k-mesh for the density of states): 54 s on 16 vCPUs (AMD EPYC).", "Together these used 69 vCPU-minutes."]}}